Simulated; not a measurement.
{"reaction": "AsEtCl2 → AsCl2 + Et", "what": "Loss of Et from dichloro(ethyl)arsine as a radical, in the gas", "ligands": {"Et": "ethyl"}, "about": "Each species is calculated as one uncharged molecule in vacuum, in its lowest form found, whatever its form in a real solid, liquid or vapour. Molecules are chosen to fill series, and some have never been made.", "series": ["Loss of Et from MEtCl2 as a radical, in the gas", "Loss of X from AsCl2X as a radical, in the gas", "Loss of Et from AsEtZ2 as a radical, in the gas"], "method": {"program": "The DFT code, in Gaussian basis sets, with all electrons and scalar relativity (X2C).", "structures": "Shapes, conformers and spins were searched with the learned potential OrbMol-v2. The lowest few of each spin were then relaxed in PBE0-D3(BJ), which also gave the harmonic vibrations. That used x2c-TZVPPall on C and H, and the energies' basis on other atoms.", "energies": "Single points on those structures, each with a search for lower electronic states, in x2c-TZVPPall (quadruple zeta from K on) with added diffuse functions, and with no counterpoise correction. Open shells are unrestricted, and so is a singlet where that lowers it. Each species has the spin that is lowest in ωB97M-V, which is the main method. ωB97M(2) is a double hybrid.", "CCSD(T)": "On restricted Hartree–Fock orbitals, in x2c-TZVPPall, plus MP2's change on going to x2c-QZVPPall with added diffuse functions. Hf to Hg instead have cc-pwCVTZ-PP and cc-pwCVQZ-PP, with core potentials. The valence is correlated, with any shells just under it, and the rest is frozen. It isn't extrapolated to a complete basis.", "thermal_terms": "An ideal gas at 1 bar, of rigid rotors with PBE0-D3(BJ)'s unscaled harmonic vibrations. The entropy of modes under about 100 cm⁻¹ is damped by Grimme's formula. Only one conformer counts, so entropies and free energies of floppy molecules are rough. All the methods share these terms, and the spin–orbit shift.", "charges_and_bond_orders": "Intrinsic charges and spin populations come from the DFT code's own form of intrinsic atomic orbitals, and bond orders are Wiberg–Mayer indices in similar orbitals.", "spin_orbit_coupling": "Only degenerate radicals' first-order lowering is counted, from their PBE0 orbitals, or for a free atom from the DFT code's built-in PBE atom."}, "check_against_measurements": "On 36 measured main-group bond enthalpies (nearly all to H, halogens or alkyls, and none of them to Ga or In), ωB97M-V is off by a mean of 10 kJ/mol (3.1%), and passes the marks that were set beforehand. Its changes between like molecules are 18% off, and 40 of the 40 clear ones have the right sign. The other methods' mean errors are PBE0-D3(BJ) 4.7% on 39, r²SCAN-D4 5.4% on 39, ωB97M(2) 3.3%, CCSD(T) 3.3% on 38. Cases that the two ωB97M functionals were probably fitted to don't count for those.", "check_of_the_search": "Of 139 random reactions that were searched again, with 2.5 times the effort and other random starts, 0 of 263 species and 2 of 32 saddles came out over 4 kJ/mol lower. The largest fall in a barrier was 41 kJ/mol (13%). The reaction enthalpies moved by a mean of 0.1 kJ/mol (0.04%). That leaves out 1 whose repeat hadn't ended.", "products_less_reactants": {"enthalpy_at_298_K_kJ_per_mol": {"ωB97M-V": 253.2, "PBE0-D3(BJ)": 247.1, "r²SCAN-D4": 230.3, "ωB97M(2)": 263.3, "CCSD(T)": 257.8}, "agreement": "The 5 values agree on its sign. They span 33 kJ/mol, or 13% of ωB97M-V's.", "its_parts_kJ_per_mol": {"ωB97M-V electronic energy": 267.1, "spin–orbit shift": 0.0, "PBE0-D3(BJ) zero-point energy": -17.9, "heating to 298 K": 3.9}, "PBE0-D3(BJ)_entropy_at_298_K_J_per_mol_K": 191, "ωB97M-V_Gibbs_energy_at_1_bar_kJ_per_mol": {"298 K": 196, "500 K": 157, "700 K": 119}, "D3(BJ)_dispersion's_part_of_PBE0's_value_kJ_per_mol": 12.8}, "the_broken_bond_in_PBE0-D3(BJ)": {"ligand": "Et", "distances_Å": {"As–C": 1.962}, "bond_order": 0.95, "relaxed_force_constant_N_per_m": 227, "ligand's_intrinsic_charge_e": -0.11, "ligand's_Bader_charge_e": -0.19, "electronic_energy_to_part_the_unrelaxed_fragments_kJ_per_mol": 289, "their_relaxation_afterwards_kJ_per_mol": {"the rest": -1, "the ligand": -28}}, "ceilings_on_the_rate": {"method": "A rough ceiling, as no path was searched: the equilibrium constant, times the rate at which the two products would rejoin if every collision of hard spheres 5 Å across did so, and at most kT/h. A barrier to rejoining, a change of spin or the need to line up makes the real rate lower, perhaps by powers of ten. It's the forward rate alone, in the high-pressure limit, so a small molecule at a reactor's pressure can be far slower, and a surface far faster. The rates aren't checked against measurements, and an error of 10 kJ/mol changes one 8-fold at 300 °C. The methods share their entropies, whose error can be tenfold too, and isn't in the spread.", "200 °C": {"log10_of_the_rate_per_s": {"ωB97M-V": -8.0, "PBE0-D3(BJ)": -7.4, "r²SCAN-D4": -5.5, "ωB97M(2)": -9.1, "CCSD(T)": -8.5}, "spread_across_methods_in_powers_of_ten": 3.6, "in_ωB97M-V": {"set_by": "the products' parting", "ΔH_kJ_per_mol": 253, "log10_of_the_prefactor_of_exp(−ΔH/RT)_per_s": 19.9}}, "300 °C": {"log10_of_the_rate_per_s": {"ωB97M-V": -3.2, "PBE0-D3(BJ)": -2.6, "r²SCAN-D4": -1.1, "ωB97M(2)": -4.1, "CCSD(T)": -3.6}, "spread_across_methods_in_powers_of_ten": 3.0, "in_ωB97M-V": {"set_by": "the products' parting", "ΔH_kJ_per_mol": 252, "log10_of_the_prefactor_of_exp(−ΔH/RT)_per_s": 19.8}}, "400 °C": {"log10_of_the_rate_per_s": {"ωB97M-V": 0.2, "PBE0-D3(BJ)": 0.7, "r²SCAN-D4": 2.0, "ωB97M(2)": -0.6, "CCSD(T)": -0.2}, "spread_across_methods_in_powers_of_ten": 2.6, "in_ωB97M-V": {"set_by": "the products' parting", "ΔH_kJ_per_mol": 251, "log10_of_the_prefactor_of_exp(−ΔH/RT)_per_s": 19.7}}}, "species": [{"species": "AsEtCl2", "name": "dichloro(ethyl)arsine", "formula": "C2H5AsCl2", "spin": "singlet", "starts_relaxed": {"by the learned potential": 24, "by DFT, until clearly higher": 2}, "in_PBE0-D3(BJ)": {"bonds_to_the_centre": [{"ligand": "Et", "count": 1, "distances_Å": {"As–C": 1.962}, "bond_order": 0.95, "relaxed_force_constant_N_per_m": 227, "ligand's_intrinsic_charge_e": -0.11}, {"ligand": "Cl", "count": 2, "distances_Å": {"As–Cl": 2.185}, "bond_order": 0.89, "relaxed_force_constant_N_per_m": 217, "ligand's_intrinsic_charge_e": -0.31}], "angles_degrees": {"C–As–Cl": [98], "Cl–As–Cl": [100]}, "centre's_charge_e": {"intrinsic": 0.73, "Bader": 1.19}, "dipole_moment_D": 2.7, "highest_filled_level_eV": -7.64, "orbital_gap_eV": 6.22, "zero_point_energy_kJ_per_mol": 179.6, "entropy_at_298_K_J_per_mol_K": 365, "strongest_harmonic_infrared_bands_[cm⁻¹,km/mol]": [[384, 78], [405, 28], [542, 12], [1490, 14], [3058, 22]], "atoms_Å": "As 0.000 0.000 0.000; C -2.547 0.553 -1.442; C -1.882 -0.351 -0.427; H -2.530 1.592 -1.111; H -3.589 0.260 -1.585; H -2.043 0.497 -2.406; H -1.884 -1.397 -0.749; H -2.380 -0.309 0.546; Cl -0.189 2.136 0.422; Cl 0.758 0.070 -2.049"}}, {"species": "AsCl2", "name": "arsenic dichloride", "formula": "AsCl2", "spin": "doublet", "⟨S²⟩_in_ωB97M-V": 0.753, "starts_relaxed": {"by the learned potential": 8, "by DFT, until clearly higher": 3}, "in_PBE0-D3(BJ)": {"bonds_to_the_centre": [{"ligand": "Cl", "count": 2, "distances_Å": {"As–Cl": 2.158}, "bond_order": 1.02, "relaxed_force_constant_N_per_m": 240, "ligand's_intrinsic_charge_e": -0.25}], "angles_degrees": {"Cl–As–Cl": [101]}, "centre's_charge_e": {"intrinsic": 0.51, "Bader": 0.94}, "centre's_intrinsic_spin_population": 0.87, "dipole_moment_D": 1.55, "highest_filled_level_eV": -6.62, "orbital_gap_eV": 3.27, "zero_point_energy_kJ_per_mol": 5.9, "entropy_at_298_K_J_per_mol_K": 300, "strongest_harmonic_infrared_bands_[cm⁻¹,km/mol]": [[161, 1], [402, 94], [425, 27]], "atoms_Å": "As 0.000 0.000 0.000; Cl -0.636 -0.340 2.035; Cl 1.791 -1.202 -0.069"}}, {"species": "Et", "name": "ethyl radical", "formula": "C2H5", "smiles": "[CH2]C", "spin": "doublet", "⟨S²⟩_in_ωB97M-V": 0.753}], "run_times": ["search over shapes, conformers and spins, with the learned potential OrbMol-v2, 3 runs (3 to 10 atoms): 11 to 56 s each on 4 vCPUs (AMD EPYC, Intel Xeon).", "PBE0-D3(BJ) relaxations and vibrations, in the DFT code, 3 runs (3 to 10 atoms): 20 to 179 s each on 4 vCPUs (AMD EPYC).", "single points in four functionals, with PBE0's charges and bond orders, in the DFT code, 3 runs (3 to 10 atoms): 19 to 106 s each on 4 vCPUs (AMD EPYC).", "CCSD(T) in a triple-zeta basis, and MP2 in a quadruple-zeta one, in the DFT code (10 atoms): 44 s on 16 vCPUs (AMD EPYC).", "CCSD(T) in a triple-zeta basis, and MP2 in a quadruple-zeta one, in the DFT code, 2 runs (3 to 7 atoms): 9 to 23 s each on 4 vCPUs (AMD EPYC).", "PBE0-D3(BJ) single points of the two unrelaxed fragments, in the DFT code (3 atoms): 6 s on 4 vCPUs (AMD EPYC)."]}